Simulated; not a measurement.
{"film": "amorphous In–Zn oxide (In:Zn = 1:2)", "defect": "one added H", "method": "Plane-wave PAW DFT in VASP 6.6.1, with the potentials In_d, Ga_d_GW, Zn, O and H, at 450 eV, in a periodic amorphous cell of about 72 metal atoms, made self-consistent at the one k-point (¼, ¼, ¼). Each run begins with a rough one in PBEsol, which in a charged cell gives a BRMIX warning, as it starts from neutral atoms. Every run is a single point at a structure that r²SCAN relaxed in our DFT code, in a cell that a learned potential had quenched. A defect's structure is a minimum from a search about one site. It needn't be the lowest there, nor its charge the stable one. The cell has one defect for about 100 O, and a uniform background cancels any charge. Its O are matched to the perfect film's by the least movement, which also names any vacant site, and a distance from the defect is from the nearest of that site and its H. r²SCAN and LAK are meta-GGAs, and HSE06 is a screened hybrid. A shift is a core electron's binding energy, as XPS sees it, less its element's mean in the perfect cell. An initial-state shift has no hole, and is that of the depth of r²SCAN's 1s level, for the metals too. A shift with the hole comes from the cost in total energy of taking an electron from one atom's O 1s, In 3d, Ga 2p or Zn 2p shell and out of the cell, while the valence electrons relax, without spin, and the atoms and the other core electrons are held. That cost less the 1s level's depth is set against its mean over eight O, or two atoms of that metal, drawn at random from the perfect cell, and the difference is added to the initial-state shift. A defect's cell is aligned with the perfect one on the levels of the half of the atoms that lie furthest from the defect. The atoms described are any hydroxyl's O, the nearest metal to any H on metal and, where electrons are trapped, the nearby metal or pair of metals whose spheres gain most s electrons in r²SCAN. Beside an H, those must also match the metals that hold the electrons in our DFT code. If that leaves no O or no metal, the most changed one is added, which is that within 4 Å whose 1s level the defect moves most, up or down. In, Ga and Zn count as bonded to O within 2.65, 2.35 and 2.5 Å, and to H within 2.45, 2.2 and 2.25, and H to O within 1.3.", "film's_making": "The film is modelled by 7 cubic, periodic and stoichiometric cells of 156 atoms, with no surface and no hydrogen of their own. A learned potential cooled each from a melt, at 10 K/ps from 1,900 to 700 K, at no pressure. 1 more of this film's cells was dropped for beginning to crystallise. r²SCAN relaxed the cells to zero pressure, though a cube keeps a shear stress of about 1 GPa, and aged them: it put a vacancy (neutral, and +2) or a proton at each O, or a hydride beside each metal atom, relaxed, undid that and relaxed again, and kept any form that was over 0.04 eV lower with no O–O or metal–metal bond. A wider search can still find lower ones. A sputtered or ALD film isn't made so, and its structure may differ.", "known_errors": "An initial-state shift can have the wrong sign beside a defect: in our first 450 or so defects, r²SCAN's hole added 0.4 to 1.0 eV at a hydroxyl, and took 0.3 to 1.0 eV from a metal with trapped electrons, 0.2 ± 0.1 from a hydride's metal and 0.1 ± 0.2 from an O beside a vacancy. Beside a charged defect that was alone, with no free carriers, the shifts would be roughly 0.2 eV higher for each positive charge and lower for each negative one, which can be 100% of them, and that isn't added. The few drawn atoms leave the zero of the shifts with a hole unsure by about 0.04 eV, or 8% of a shift of 0.5 eV. In five defects' cells, a cutoff of 600 eV or four k-points moved r²SCAN's shifts by at most 0.01 eV, or 2% of their mean size. Between gases, such shifts were within about 5% of those of PySCF with all electrons, though each metal had only two or three gases. No larger cell was tried, and no second code has repeated a film.", "lab_check": "Against hydroxyls' measured O 1s shifts in eight crystalline hydroxides and oxyhydroxides, r²SCAN's were 14% (0.16 eV) off on average, mostly too small, which passes our bar of 25%. LAK's and HSE06's were 12% off. In amorphous InGaZnO₄, ZnGa₂O₄ and ZnAl₂O₄, seven separations of O 1s from a metal's line, less the same in that metal's own oxide, were 92% (0.23 eV) off in r²SCAN, which misses that bar, though the sources themselves scatter by 0.1 to 0.3 eV. The shifts of metal–metal bonds in GaSe and InSe had the right sign and were 33% too small, but are too few for a test. No shift at a vacancy or a hydride was checked.", "series": "XPS shifts: added H atoms in amorphous In–Zn oxide (In:Zn = 1:2)", "cell": {"name": "cell 6, site 117", "atoms_with_no_defect": "In24 Zn48 O84", "side_Å": 12.61, "film's_density_g/cm³": 6.17}, "charge": "+1", "hydrogen_is": "a hydroxyl", "atoms_within_4_Å_of_the_defect_or_described_below,_by_their_numbers_in_this_cell,_xyz_in_Å": "H 156: 0.00 0.00 0.00; O 110: -0.26 -0.45 -0.83; O 137: 0.09 -0.12 1.81; O 73: 2.17 0.79 -0.26; Zn 65: -1.03 -1.63 1.33; O 82: -1.73 1.85 -0.10; In 15: 1.29 0.08 -2.17; In 6: -2.36 -0.10 -1.12; In 13: -0.80 1.75 2.01; In 5: 2.15 -0.32 1.87; O 105: -2.85 -1.11 0.78; O 117: 0.73 2.32 -2.16; O 102: -0.43 -3.28 0.29; In 17: 1.65 2.97 -0.37; Zn 53: -1.21 2.57 -1.90; O 128: 0.97 -2.16 -2.48; O 111: 2.61 -2.19 0.82; O 154: 0.66 3.07 1.59; In 4: 1.47 -3.14 -0.68; O 98: -1.93 1.06 -2.94; O 114: -2.35 -2.09 -2.06", "atoms": [{"line": "O 1s of atom 110", "is": "a hydroxyl's O", "neighbours_(and_how_many_O_each_metal_has)": "In at 2.12 Å (6 O), In at 2.14 Å (6 O); H at 0.978 Å", "from_the_defect_Å": 0.98, "in_the_perfect_film": "In at 2.12 Å (6 O), In at 2.18 Å (6 O), Zn at 2.20 Å (5 O), In at 2.28 Å (5 O)", "moved_from_there_Å": 0.38, "initial-state_shift_in_r²SCAN_eV": 0.19, "of_which_the_change_from_the_perfect_film_eV": 0.72, "shift_with_the_hole_eV": {"r²SCAN": 0.93, "LAK": 1.07, "HSE06": 0.94}}, {"line": "Zn 2p of atom 53", "is": "the most changed metal within 4 Å", "neighbours": "O at 1.97, 1.98, 1.98 and 2.01 Å; nearest metal Zn at 2.90 Å", "from_the_defect_Å": 3.42, "in_the_perfect_film": "O at 1.96, 1.96, 1.99 and 1.99 Å; nearest metal Zn at 2.91 Å", "moved_from_there_Å": 0.11, "initial-state_shift_in_r²SCAN_eV": 0.17, "of_which_the_change_from_the_perfect_film_eV": 0.15, "shift_with_the_hole_eV": {"r²SCAN": 0.09, "LAK": 0.11, "HSE06": 0.09}}], "other_atoms_within_4_Å": {"columns": "the atom (and its neighbours), its distance from the defect in Å, its initial-state shift in r²SCAN, and the change in that from the perfect film, in eV", "rows": ["O 137 (In2Zn, was In2Zn2) 1.82 -0.23 -0.02", "O 73 (In4) 2.32 -0.13 -0.04", "Zn 65 (4 O, was 5 O) 2.35 -0.13 0.12", "O 82 (In2Zn2) 2.53 0.10 0.15", "In 15 (6 O) 2.53 -0.10 -0.08", "In 6 (6 O) 2.61 0.02 0.15", "In 13 (6 O, was 5 O) 2.78 0.09 0.15", "In 5 (6 O) 2.87 -0.24 0.08", "O 105 (InZn3) 3.16 0.20 0.17", "O 117 (In2Zn2) 3.25 0.09 -0.05", "O 102 (InZn3) 3.32 0.28 0.11", "In 17 (6 O) 3.42 -0.12 0.07", "O 128 (In2Zn2) 3.43 0.27 -0.05", "O 111 (In3Zn, was In3) 3.51 -0.04 0.11", "O 154 (In3Zn) 3.52 0.12 0.22", "In 4 (4 O, was 5 O) 3.53 0.22 0.08", "O 98 (In2Zn2) 3.68 -0.06 0.08", "O 114 (InZn3) 3.76 0.06 0.02"]}, "initial-state_shifts_in_r²SCAN_of_the_cell's_83_O_other_than_a_hydroxyl's": {"mean_change_from_the_perfect_film_of_the_11_within_4_Å_eV": 0.06, "greatest_eV": {"here": 0.71, "at_the_same_sites_in_the_perfect_film": 0.61}, "number_over_+0.8_eV": {"here": 0, "at_the_same_sites_in_the_perfect_film": 0}}, "rough_addition_to_the_shifts_beside_the_defect_if_it_were_alone,_with_no_background_or_free_carriers,_as_a_point_charge_in_the_film's_calculated_static_permittivity_eV": 0.19, "mean_seconds_for_one_hole_on_16_vCPUs,_with_the_last_two_starting_from_r²SCAN's_orbitals": {"the start in PBEsol": 208, "r²SCAN": 360, "LAK": 564, "HSE06": 1940}, "run_times": ["r²SCAN ground state, with core levels and field gradients, in VASP, 2 runs (156 to 157 atoms): 397 to 733 s each on 16 vCPUs (AMD EPYC).", "single points with a core hole in r²SCAN, then LAK, then HSE06, in VASP, 2 runs (157 atoms): 3,012 to 3,133 s each on 16 vCPUs (AMD EPYC).", "LAK ground state, with core levels and field gradients, in VASP (157 atoms): 451 s on 16 vCPUs (AMD EPYC).", "HSE06 ground state, with core levels and field gradients, in VASP (157 atoms): 2,866 s on 16 vCPUs (Intel Xeon)."]}